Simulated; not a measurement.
{"formula": "ZrPd12Al3", "space_group": "P4/mmm", "property": "optical response and colour of a metal", "method": {"name": "r²SCAN", "program": "dft", "known_error": "In our tests on 21 metals, its reflectance near 633 nm missed the measured one by 4 percentage points in the median, but by 19 to 28 in copper, TiN and AuAl₂, and in an earlier test by 38 in VN."}, "notes": ["The spectrum is that of independent particles, without local fields or spin–orbit coupling. The free electrons' damping isn't calculated, but taken as 0.1 eV. The transitions between bands are smeared by 0.1 eV, and their lifetimes, which would smooth peaks and dips, are left out.", "A reflectance is a flat surface's at normal incidence, and the colour is that of its mirror reflection in daylight. They and ε are means over polarisations. The film is free-standing and has that mean ε, and the sunlight is AM1.5G. The sphere is far smaller than the wavelength, and a value for a range is a mean over photon energy.", "The lowest plasmon is taken as the first energy at which ε₁ rises through zero with an ε₂ under 2, or under 5 if that zero is sharp."], "structure": {"cell": {"a": 3.928, "c": 15.448}, "sites": [["Zr", "1a", 0, 0, 0], ["Pd", "1c", 0.5, 0.5, 0], ["Pd", "1d", 0.5, 0.5, 0.5], ["Pd", "2h", 0.5, 0.5, 0.2536], ["Pd", "4i", 0, 0.5, 0.1308], ["Pd", "4i", 0, 0.5, 0.3771], ["Al", "1b", 0, 0, 0.5], ["Al", "2g", 0, 0, 0.2577]], "relaxed_in": "r²SCAN", "starting_structure": "a guess, made by putting other elements into a structure that a learned potential had relaxed, and scaling its cell"}, "values": {"unscreened_plasma_energy_of_free_electrons_eV": 3.66, "least_unscreened_plasma_energy_over_polarisations_eV": 2.6, "polarisation_of_plasmon_and_onset": "across c", "lowest_plasmon_eV": null, "interband_onset_eV": null, "reflectance_percent": {"450 nm": 60, "550 nm": 65, "633 nm": 62, "650 nm": 61}, "permittivity_at_633_nm": {"ε1": 3.5, "ε2": 37}, "interband_ε2": {"0.5 eV": 59, "0.75 eV": 41, "1 eV": 26, "1.25 eV": 22, "1.5 eV": 23, "2 eV": 36, "3 eV": 13, "5 eV": 6.6}, "colour_CIELAB": {"L*": 84, "a*": -3, "b*": 3, "C*": 5}, "sunlight_absorbed_by_an_opaque_piece_percent": 40, "daylight_through_a_10_nm_film_percent": 13, "width_of_hyperbolic_range_eV": 0.0, "absorption_of_a_small_sphere_in_water_um2_per_um3": {"400 to 700 nm": 12, "700 to 1350 nm": 4.5}, "mean_interband_ε2_from_800_to_2500_nm": 32}, "ground_state": {"method": "r²SCAN", "program": "dft", "energy_above_hull_meV_per_atom": 32, "magnetic_order": "none"}, "notes_on_the_results": {"notes": ["The free electrons' plasma energy is 3.66 eV (4.1 across c and 2.6 along c). The plasmon is given for light polarised across c, where the crystal conducts best. That polarisation's ε₁ first rises through zero at 1.00 eV, but with an ε₂ of 23 that is too damped to count as a plasmon. That polarisation has no plasmon up to 24 eV.", "Up to 8 eV, the mean ε₂ of the transitions between bands has a local peak of 37 at 2.0 eV. For light polarised across c, the ε₂ of the transitions between bands is already over 1 at 0.3 eV, the lowest energy that is looked at, so no onset is given.", "The absorption of a small sphere of it in water has no strong, clear peak between 0.5 and 5 eV, but rises to 79 μm² per μm³ by 5 eV. The sphere's plasmon needs ε₁ near −3.5 and a small ε₂.", "From 1.01 eV to 1.22 eV, ε₁ is negative for one polarisation and positive for another, and that is the widest of several such stretches. But to count as hyperbolic it has to be larger in size than ε₂ in both, and no such range is 0.05 eV wide. Within that stretch it comes nearest at 1.13 eV, where ε is 5.2 + 22i across c and −5.9 + 26i along c."]}, "run_times": {"this_property": ["r²SCAN single point with independent-particle optics (16 atoms, 256 k-points, 128-point k-mesh for the optics, 259 bands, k·p interpolation between the k-points): 5.0 min on 4 vCPUs (Intel Xeon)."]}}